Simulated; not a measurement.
{"formula": "Rb2AgCoO4", "space_group": "Amm2", "property": "band gap", "method": {"name": "HSE06, without phonons or spin–orbit coupling", "program": "dft", "known_error": "In our tests on 44 magnetic insulators of 3d metals, HSE06 missed the measured gap, mostly an edge of absorption, by 0.7 eV on average, and was usually too wide."}, "notes": ["Whether the gap is direct is judged in the zone of the magnetic cell, which is twice as large as the crystal's primitive cell and folds its bands.", "Excitations within a partly filled d shell can absorb light far below this gap.", "The remaining notes are on the crystal's structure and ground state.", "r²SCAN+U can choose the wrong magnetic order, or give one to a crystal that really has none."], "structure": {"cell": {"a": 5.72, "b": 4.672, "c": 12.24}, "sites": [["Rb", "2a", 0, 0, 0], ["Rb", "2b", 0.5, 0, 0.3986], ["Ag", "2a", 0, 0, 0.7026], ["Co", "2b", 0.5, 0, 0.698], ["O", "4c", 0.2635, 0, 0.5965], ["O", "4c", 0.2726, 0, 0.804]], "relaxed_in": "r²SCAN+U (U = 2.3 eV on Co)", "starting_structure": "a calculated one from the Open Quantum Materials Database"}, "values": {"band_gap_eV": 2.78, "gap_type": "indirect", "least_direct_gap_eV": 2.83, "sizes_of_the_largest_moments_within_atomic_spheres_μB": {"Co": 1.71}}, "ground_state": {"method": "r²SCAN+U", "program": "dft", "energy_above_hull_meV_per_atom": 21, "band_gap_eV": 1.61, "magnetic_order": "antiferromagnetic"}, "run_times": {"this_property": ["HSE06 single point with band energies (16 atoms, 24 k-points, bands at 5 k-points, spin-polarised): 52 s on 16 vCPUs (Intel Xeon)."]}}